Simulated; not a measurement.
{"series": "Core levels of the products of the adsorption of the compounds MMe3 on Ge(100)-(2×1), with one H on each dimer atom", "what_changes": "the central atom M", "about": "These values are gathered from the members' own records, and the series may have further members that aren't given here. A pair of members is compared in the methods that have both. The methods disagree on it if two put it in opposite orders, each by more than any stated margin, and it's otherwise too close to tell if one is within that margin. Signs are counted likewise. A percentage is null where the mean size is within the margin. Agreement between methods doesn't show that they're right.", "quantities": [{"quantity": "shift of the named atom's line from the free molecule's, in eV", "methods_and_checks": ["Plane-wave PAW DFT in VASP 6.6.1, as the difference of total energies with and without a core hole, corrected on a surface for the hole's periodic images. Each functional takes the same structure, which r²SCAN+rVV10 in our DFT code relaxed, mostly from a learned potential's proposal. Each element's binding energies are tied to one measured line, so the functionals' agreement on their size shows little, and it's their changes between members that test them. The runs have a frozen core, and on our test molecules r²SCAN's 2p shifts of Al, Si, P and S were on average 6 to 7% larger than all-electron PySCF's, by up to 0.6 eV, and some metals' were off by as large a share or more. A small shift whose initial- and final-state parts nearly cancel can be off by a larger one. A member with unlike atoms of an element gives the sort that its note names. Unless the quantity names an element, that atom can be of another element from one member to the next, as the one that binds comes first. Outside metals each face has its own zero, its vacuum level, so a change of binding energy between faces includes that of their potentials, and spectra wouldn't show it as it stands. Members can differ in their site and coverage, and their own records have the known errors."], "members": [{"member": "GaMe3", "note": "2p3/2 of Ga in C2H6Ga, bonded to 2 C, and to Ge of the surface; counted from free GaMe3's Ga bonded to 3 C; its sort is unchecked against measurements", "r²SCAN": -1.23, "HSE06": -1.23, "PBEsol": -1.31}, {"member": "InMe3", "note": "3d5/2 of In in C2H6In, bonded to 2 C, and to Ge of the surface; counted from free InMe3's In bonded to 3 C; its sort is unchecked against measurements", "r²SCAN": -1.19, "HSE06": -1.2, "PBEsol": -1.29}], "agreement": {"margin": 0.1, "all methods": {"on_each_member's_sign": {"agree": 2, "disagree": 0}, "on_each_pair's_order": {"agree": 0, "disagree": 0, "too_close_to_tell": 1}}, "HSE06 against r²SCAN": {"on_each_member's_sign": {"agree": 2, "disagree": 0}, "on_each_pair's_order": {"agree": 0, "disagree": 0, "too_close_to_tell": 1}, "mean_difference": -0.005, "mean_absolute_difference_as_percent_of_the_mean_size": 0.4, "mean_absolute_difference_in_changes_between_members_as_percent_of_their_mean_size": null}, "PBEsol against r²SCAN": {"on_each_member's_sign": {"agree": 2, "disagree": 0}, "on_each_pair's_order": {"agree": 0, "disagree": 0, "too_close_to_tell": 1}, "mean_difference": -0.09, "mean_absolute_difference_as_percent_of_the_mean_size": 7.4, "mean_absolute_difference_in_changes_between_members_as_percent_of_their_mean_size": null}}}, {"quantity": "C 1s binding energy from the clean face's vacuum level, in eV", "methods_and_checks": ["Plane-wave PAW DFT in VASP 6.6.1, as the difference of total energies with and without a core hole, corrected on a surface for the hole's periodic images. Each functional takes the same structure, which r²SCAN+rVV10 in our DFT code relaxed, mostly from a learned potential's proposal. Each element's binding energies are tied to one measured line, so the functionals' agreement on their size shows little, and it's their changes between members that test them. The runs have a frozen core, and on our test molecules r²SCAN's 2p shifts of Al, Si, P and S were on average 6 to 7% larger than all-electron PySCF's, by up to 0.6 eV, and some metals' were off by as large a share or more. A small shift whose initial- and final-state parts nearly cancel can be off by a larger one. A member with unlike atoms of an element gives the sort that its note names. Unless the quantity names an element, that atom can be of another element from one member to the next, as the one that binds comes first. Outside metals each face has its own zero, its vacuum level, so a change of binding energy between faces includes that of their potentials, and spectra wouldn't show it as it stands. Members can differ in their site and coverage, and their own records have the known errors."], "members": [{"member": "GaMe3", "note": "1s of C in CH3, bonded to 3 H, and to Ge of the surface; its sort is unchecked against measurements", "r²SCAN": 289.02, "HSE06": 289.04, "PBEsol": 289.0}, {"member": "InMe3", "note": "1s of C in CH3, bonded to 3 H, and to Ge of the surface; its sort is unchecked against measurements", "r²SCAN": 289.09, "HSE06": 289.1, "PBEsol": 289.06}], "agreement": {"margin": 0.1, "all methods": {"on_each_member's_sign": {"agree": 2, "disagree": 0}, "on_each_pair's_order": {"agree": 0, "disagree": 0, "too_close_to_tell": 1}}, "HSE06 against r²SCAN": {"on_each_member's_sign": {"agree": 2, "disagree": 0}, "on_each_pair's_order": {"agree": 0, "disagree": 0, "too_close_to_tell": 1}, "mean_difference": 0.015, "mean_absolute_difference_as_percent_of_the_mean_size": 0.0, "mean_absolute_difference_in_changes_between_members_as_percent_of_their_mean_size": null}, "PBEsol against r²SCAN": {"on_each_member's_sign": {"agree": 2, "disagree": 0}, "on_each_pair's_order": {"agree": 0, "disagree": 0, "too_close_to_tell": 1}, "mean_difference": -0.025, "mean_absolute_difference_as_percent_of_the_mean_size": 0.0, "mean_absolute_difference_in_changes_between_members_as_percent_of_their_mean_size": null}}}, {"quantity": "shift from the substrate's own line, of a surface atom that the species has changed, in eV", "methods_and_checks": ["Plane-wave PAW DFT in VASP 6.6.1, as the difference of total energies with and without a core hole, corrected on a surface for the hole's periodic images. Each functional takes the same structure, which r²SCAN+rVV10 in our DFT code relaxed, mostly from a learned potential's proposal. Each element's binding energies are tied to one measured line, so the functionals' agreement on their size shows little, and it's their changes between members that test them. The runs have a frozen core, and on our test molecules r²SCAN's 2p shifts of Al, Si, P and S were on average 6 to 7% larger than all-electron PySCF's, by up to 0.6 eV, and some metals' were off by as large a share or more. A small shift whose initial- and final-state parts nearly cancel can be off by a larger one. A member with unlike atoms of an element gives the sort that its note names. Unless the quantity names an element, that atom can be of another element from one member to the next, as the one that binds comes first. Outside metals each face has its own zero, its vacuum level, so a change of binding energy between faces includes that of their potentials, and spectra wouldn't show it as it stands. Members can differ in their site and coverage, and their own records have the known errors."], "members": [{"member": "GaMe3", "note": "3d5/2 of surface Ge bonded to H and 2 Ge, and to C of the species; its sort is unchecked against measurements", "r²SCAN": 0.42, "HSE06": 0.42, "PBEsol": 0.36}, {"member": "InMe3", "note": "3d5/2 of surface Ge bonded to H and 2 Ge, and to C of the species; its sort is unchecked against measurements", "r²SCAN": 0.44, "HSE06": 0.43, "PBEsol": 0.37}], "agreement": {"margin": 0.1, "all methods": {"on_each_member's_sign": {"agree": 2, "disagree": 0}, "on_each_pair's_order": {"agree": 0, "disagree": 0, "too_close_to_tell": 1}}, "HSE06 against r²SCAN": {"on_each_member's_sign": {"agree": 2, "disagree": 0}, "on_each_pair's_order": {"agree": 0, "disagree": 0, "too_close_to_tell": 1}, "mean_difference": -0.005, "mean_absolute_difference_as_percent_of_the_mean_size": 1.2, "mean_absolute_difference_in_changes_between_members_as_percent_of_their_mean_size": null}, "PBEsol against r²SCAN": {"on_each_member's_sign": {"agree": 2, "disagree": 0}, "on_each_pair's_order": {"agree": 0, "disagree": 0, "too_close_to_tell": 1}, "mean_difference": -0.065, "mean_absolute_difference_as_percent_of_the_mean_size": 15.1, "mean_absolute_difference_in_changes_between_members_as_percent_of_their_mean_size": null}}}]}